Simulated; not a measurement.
{"formula": "CsPuSnSe3", "space_group": "P2_1/m", "property": "magnetic ground state among collinear orders", "method": {"name": "r²SCAN+rVV10", "program": "dft", "known_error": "On compounds of Ce, Yb and the actinides in our tests, it told rightly whether a magnet has a net moment or is an antiferromagnet in 29 of 41, and gave moments to 30 of 43 that have no magnetic order."}, "notes": ["The moments are spins alone, and a site's is that within a sphere whose radius is about 0.4 of its atom's shortest bond.", "A label such as Se1 counts that element's sites, in the structure's order.", "The values with spin–orbit coupling rest on a further run, with no atom moved and the spins started along c. All the others leave it out. A small change in an actinide's spin doesn't show that the coupling matters little.", "A partly filled 5f shell has several states in r²SCAN, and a calculation can end in one that is up to 0.1 eV per atom above the lowest, with another gap and another ranking of the magnetic orders.", "The moments on plutonium are the spins alone, without the orbital moment, which opposes the spin and is usually as large or larger. The real moments on plutonium, and their order, may be quite different, or they may vanish. With five 5f electrons plutonium's real moment is about 1 μB at most, and with six it is zero, so a larger spin here doesn't mean a larger real moment.", "r²SCAN puts the filled 5f levels of plutonium too high and the empty ones too low, so the real gap may be much wider than r²SCAN's.", "The ground state's two gaps alone don't show whether spin–orbit coupling has inverted the bands."], "caution": "Some of these results are doubtful; see the notes after them.", "structure": {"cell": {"a": 9.158, "b": 4.259, "c": 11.56, "beta": 109.69}, "sites": [["Cs", "2e", 0.2281, 0.25, 0.2674], ["Pu", "2e", 0.6381, 0.25, 0.1535], ["Sn", "2e", 0.1377, 0.25, 0.5603], ["Se", "2e", 0.1228, 0.25, 0.7839], ["Se", "2e", 0.5906, 0.25, 0.8944], ["Se", "2e", 0.6594, 0.25, 0.4151]], "relaxed_in": "r²SCAN+rVV10", "starting_structure": "a calculated one from the Alexandria database"}, "values": {"magnetic_order": "ferromagnetic", "kind_of_order_is_decided_in_this_method": false, "net_moment_μB_per_formula_unit": 5.0, "magnetisation_T": 0.27, "site_moments_μB": {"Pu": 4.8, "Se1": -0.04, "Se2": -0.07}, "with_spin_orbit": {"sizes_of_spin_moments_μB": {"Pu": 4.62}, "net_spin_moment_μB_per_formula_unit": 4.85}, "without_it_on_the_same_k_points": {"sizes_of_spin_moments_μB": {"Pu": 4.8}, "net_spin_moment_μB_per_formula_unit": 5.0}}, "ground_state": {"method": "r²SCAN+rVV10", "program": "dft", "energy_above_hull_meV_per_atom": 19}, "notes_on_the_results": {"notes": ["By their coarse meshes of k-points, the list's energies can be several meV off.", "The magnetic order is undecided, since the lowest states are too close to rank with confidence. One of them has opposed spins and no net moment, and the values are for another.", "This is the lowest state found from ten collinear starts. The list's distances and energies, per Pu, are from rougher runs with fewer k-points, on the structure relaxed from parallel spins. With the full k-points, and relaxed only where that promised a gain, the best other state lies 0.1 meV per Pu higher. In the rougher runs, an opposed order at +0.1 meV per Pu has a gap in r²SCAN+rVV10 that is 0.05 eV wider than parallel spins'. The list leaves out further states, from +9.4 up."]}}